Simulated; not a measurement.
{"formula": "MgRh2B", "space_group": "Pmma", "property": "electric field gradients and quadrupole couplings", "method": {"name": "r²SCAN", "program": "dft", "known_error": "In our tests on 74 crystals, 83 quadrupole couplings of various elements lay typically 10% from the measured ones, and within 25% four times in five, though small ones can be far off."}, "notes": ["The gradients are for atoms at rest. Vzz is the tensor's principal value of largest size. A coupling is the size of eQVzz/h, for the isotope's tabulated quadrupole moment Q (Stone, IAEA, INDC(NDS)-0833, 2021). A site's number counts its element's sites in the structure's order."], "caution": "Some of these results are doubtful; see the notes after them.", "structure": {"cell": {"a": 5.221, "b": 2.9, "c": 6.838}, "sites": [["Mg", "2e", 0.25, 0, 0.2985], ["Rh", "2b", 0, 0.5, 0], ["Rh", "2f", 0.25, 0.5, 0.6393], ["B", "2e", 0.25, 0, 0.854]], "relaxed_in": "r²SCAN", "starting_structure": "a calculated one from the Open Quantum Materials Database"}, "values": {"sites": {"Mg": {"Vzz_1e21_V_per_m2": -0.5, "asymmetry": 0.78, "isotope": "25Mg", "quadrupole_coupling_size_MHz": 2.43, "highest_NQR_line_MHz": 0.666}, "Rh1": {"Vzz_1e21_V_per_m2": -7.59, "asymmetry": 0.06}, "Rh2": {"Vzz_1e21_V_per_m2": -2.34, "asymmetry": 0.49}, "B": {"Vzz_1e21_V_per_m2": 0.46, "asymmetry": 0.02, "Vzz_axis": "along a", "isotope": "11B", "quadrupole_coupling_size_MHz": 0.45, "highest_NQR_line_MHz": 0.225}}}, "ground_state": {"method": "r²SCAN", "program": "dft", "energy_above_hull_meV_per_atom": 37, "magnetic_order": "none"}, "notes_on_the_results": {"notes": ["By Löwdin's projections, B's p orbital along the axis of Vzz holds 0.87 electrons, and the two across it 0.86 each on average. These counts move charge from anions to cations, so they compare only between sites with like neighbours, and to about 0.03 electron. In our tests an imbalance of under 0.2 electron followed the gradient poorly.", "At Mg, Rh1 and Rh2, a coarser mesh of k-points may change the gradient by up to a quarter, or by 0.04 × 10²¹ V/m² where it is small."]}, "run_times": {"this_property": ["r²SCAN single point with electric field gradients, 2 runs (8 atoms): 11 s (1,764 k-points) and 17 s (3,780 k-points) on 16 vCPUs (AMD EPYC).", "r²SCAN single point (8 atoms, 840 k-points): 19 s on 4 vCPUs (AMD EPYC).", "Together these used 8.7 vCPU-minutes."]}}